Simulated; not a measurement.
{"material": "amorphous SiO₂/largely crystalline HfO₂ with an oxide layer of 75% Ga and 25% Nd", "family": "dipole layers between amorphous silica and largely crystalline hafnia", "design": {"dopant": "Ga", "codopant": "Nd", "share": 25}, "added_cations_1e14_per_cm2": {"Ga": 5.44, "Nd": 1.81}, "method": "Learned potentials made this structure. NEP89 quenched the two films, and PET-MAD relaxed them, and then, with every mass set to 25 u, melted the middle of the stack at 5000 K, held it at 3200 K for 4.5 ps, cooled it to 1400 K in 9 ps and then to 100 K, and relaxed it. r²SCAN in our DFT code at 500 eV (PAW, Γ point, dipole correction) then relaxed it for up to 12 steps, towards 0.12 eV/Å. Atoms tagged 0 stayed where the potentials put them, and those tagged 2 moved as one body. The undoped stacks' and crystalline oxides' values were calculated beforehand in our DFT code, with the same PAW files. A threshold shift is the vacuum step of a blank, which is the same stack with a layer of HfO₂, less this stack's. The learned potential is poor for open 4f shells, so it melted La in place of Nd, and only the DFT relaxation tells the two apart. There Nd is trivalent, with its 4f electrons held in the core, so their levels are left out of the gap.", "check_against_measurements": "This method missed its check: for six elements, differences between mean shifts were 0.32 V off, where 0.25 was allowed and predicting no change gives 0.44. That supports a large change's direction, and not its size. The other quantities are unchecked. No measured shift was compared for Ga. No measured shift was compared for Nd.", "limits": "There is no silicon channel, gate metal or fixed charge, and the layer was put at the interface by hand. The potentials have no explicit long-range electrostatics. PET-MAD's energies favour large dipoles more than r²SCAN's do, so it probably exaggerates differences between layers. The slab's free faces can set its gap. The melt's height is fixed by an assumed volume for each oxide, which the added thickness mostly repeats.", "note": "This is one small glass. Its step scatters from glass to glass by 0.6 to 1.2 V, depending on the layer, so only the mean of many is a prediction. A state's shares are as our DFT code divides it among the atoms, and another division would give other shares.", "caution": "Some of these results are doubtful; see the notes after them.", "zero_of_the_shifts": "The blank only adds HfO₂ to HfO₂, which should shift nothing, yet its vacuum step lies 0.26 ± 0.05 V from that of the stack with no layer, for an unknown cause. So the zero of these shifts is unsure by about that much, and those from the blank were mostly more negative than the measured ones. This layer's mean shift is negative from the blank and positive from the stack with no layer, so the calculation doesn't show which way it moves a threshold.", "threshold_shift_of_all_cells_V": {"mean": -0.177, "standard_error": 0.075, "cells": 128, "mean_from_the_stack_with_no_layer": 0.088}, "r2SCAN": {"vacuum_step_hafnia_less_silica_eV": -0.976, "slab_gap_eV": 3.955, "highest_filled_state_shares": {"O": 0.93, "Si": 0.0, "Hf": 0.06, "Nd": 0.0, "Ga": 0.01}, "lowest_empty_state_shares": {"O": 0.62, "Si": 0.07, "Hf": 0.07, "Nd": 0.05, "Ga": 0.18}, "threshold_shift_V": -0.612, "largest_force_left_eV_per_angstrom": 0.09, "dopants": {"Ga": {"effective_coordination_number": 4.19, "oxygen_bond_angstrom": 1.865, "share_of_its_oxygens_on_Si": 0.36, "share_of_its_oxygens_on_Hf": 0.59}, "Nd": {"effective_coordination_number": 4.44, "oxygen_bond_angstrom": 2.337, "share_of_its_oxygens_on_Si": 0.45, "share_of_its_oxygens_on_Hf": 0.55}}, "Si_O_Si_bridges": 43, "oxygens_on_one_Si": 10, "O_O_bonds": 0}, "structure_from_the_learned_potentials": {"cell_angstrom": [10.5, 10.5, 29.0], "elements": "O Si O O Si O O O O O O O Si Si O O Si Si O O Si O O O O O O Si Si O Si Si O Si Si Si O Si O O O Si Si O O O O O Si Si O O Si Si O O O O O O Si O O O O Si O O O O Si O O O O Hf O O Hf O O O O O O O Hf O O O O O O Hf O O O O Hf O O O Hf Hf O O Hf Hf O O O O O O O O Hf O Hf O Hf Hf O Hf O Hf O Hf O Hf Hf O Hf O O Hf O Hf Hf O O Hf O Hf O Nd O O Ga O Ga Ga Ga Ga O O Ga O Nd O O O O O", "tags": "11101010001001110000010010011111101100010101111100010010000101001011001012222211221111222121212211221211112221111112122212222121211121212221121111111111111111111111", "positions_angstrom": [[3.521, 3.992, 10.602], [2.064, 8.247, 12.088], [10.4, 1.202, 9.922], [10.174, 3.996, 5.279], [5.454, 1.829, 13.116], [6.128, 1.006, 5.756], [4.891, 2.007, 9.531], [4.032, 7.667, 8.38], [0.287, 7.834, 7.594], [8.171, 8.088, 7.944], [5.167, 0.424, 12.37], [9.475, 1.37, 5.67], [5.433, 10.312, 6.651], [3.636, 3.083, 9.237], [9.546, 9.136, 9.925], [7.096, 6.121, 12.701], [9.619, 8.668, 8.344], [2.504, 10.096, 6.912], [2.319, 4.42, 5.657], [2.261, 8.677, 6.11], [0.765, 8.012, 6.05], [7.154, 7.09, 10.07], [1.303, 0.606, 6.539], [10.314, 9.224, 5.439], [9.469, 4.981, 12.612], [5.412, 8.695, 6.333], [7.575, 3.194, 5.58], [2.489, 5.629, 13.679], [4.757, 9.436, 11.872], [4.543, 2.15, 14.445], [6.37, 6.858, 11.442], [9.231, 0.209, 10.403], [10.38, 3.894, 9.735], [4.936, 7.294, 7.076], [4.55, 4.453, 11.715], [0.791, 2.55, 10.092], [6.409, 2.52, 7.883], [6.594, 1.3, 8.944], [6.242, 6.45, 7.523], [2.153, 2.367, 9.205], [8.523, 5.543, 8.502], [8.631, 6.117, 13.356], [10.264, 0.127, 6.323], [7.818, 0.965, 9.867], [1.133, 2.739, 11.638], [3.464, 8.889, 12.671], [5.25, 5.759, 11.058], [5.899, 8.283, 12.08], [9.132, 2.937, 5.987], [0.816, 5.0, 5.911], [6.099, 10.469, 8.134], [2.284, 8.062, 10.464], [6.217, 2.586, 6.258], [9.75, 4.507, 8.376], [1.893, 6.735, 12.679], [9.269, 3.171, 7.591], [0.504, 5.069, 7.509], [4.152, 6.164, 6.199], [0.719, 6.55, 5.346], [4.45, 9.478, 10.287], [3.755, 4.588, 6.43], [3.961, 5.092, 13.123], [2.544, 9.824, 8.504], [3.454, 4.271, 7.994], [0.899, 9.22, 12.524], [7.463, 6.754, 8.516], [5.453, 3.174, 12.182], [8.956, 0.119, 11.981], [3.888, 0.28, 6.51], [4.923, 3.544, 5.931], [3.315, 8.724, 9.396], [9.679, 10.195, 7.786], [1.714, 0.875, 19.763], [2.862, 2.437, 21.701], [0.136, 2.428, 21.896], [4.266, 7.678, 22.192], [2.894, 0.68, 23.652], [8.146, 0.68, 23.653], [0.184, 4.098, 18.453], [4.492, 2.438, 18.032], [0.13, 5.925, 21.9], [8.14, 4.179, 23.667], [9.325, 4.207, 20.095], [0.951, 6.008, 18.497], [5.858, 4.284, 16.494], [6.919, 1.75, 13.859], [9.513, 4.175, 22.192], [2.89, 4.177, 23.662], [0.455, 0.674, 23.711], [1.575, 2.56, 17.86], [2.853, 5.923, 21.704], [6.204, 6.3, 18.739], [8.103, 5.923, 21.706], [7.953, 5.802, 19.47], [8.113, 2.439, 21.706], [0.136, 9.423, 21.893], [8.16, 2.848, 15.721], [3.789, 7.662, 20.059], [1.604, 2.428, 23.284], [8.142, 7.676, 23.657], [8.863, 5.224, 17.777], [5.701, 7.683, 23.721], [4.839, 7.707, 18.024], [0.243, 0.693, 18.4], [1.639, 4.077, 19.874], [6.303, 9.043, 18.734], [4.266, 4.179, 22.191], [6.854, 2.431, 23.288], [5.382, 9.428, 21.9], [6.838, 3.851, 19.254], [9.031, 9.935, 17.716], [5.376, 7.717, 16.159], [8.808, 7.619, 19.906], [4.133, 4.228, 20.053], [10.265, 2.381, 14.063], [0.451, 7.676, 23.716], [6.122, 2.435, 15.8], [5.706, 0.679, 23.714], [9.518, 7.674, 22.189], [5.699, 4.179, 23.72], [8.121, 9.482, 19.455], [4.272, 0.681, 22.188], [2.89, 7.676, 23.659], [6.85, 5.928, 23.292], [5.387, 2.432, 21.899], [8.126, 2.413, 19.654], [5.379, 5.931, 21.905], [2.619, 9.473, 19.531], [2.86, 9.427, 21.703], [2.73, 5.849, 19.549], [1.486, 6.722, 16.664], [9.399, 0.622, 20.077], [1.602, 9.424, 23.284], [2.704, 7.668, 17.837], [8.112, 9.426, 21.704], [2.943, 2.482, 19.519], [0.448, 4.175, 23.718], [9.523, 0.676, 22.186], [6.852, 9.428, 23.286], [4.127, 0.729, 20.097], [0.654, 0.531, 16.369], [1.598, 5.923, 23.288], [9.104, 10.2, 14.623], [5.37, 0.5, 18.434], [0.212, 7.948, 15.935], [1.641, 2.467, 15.534], [6.94, 0.823, 19.634], [9.479, 2.406, 18.179], [9.665, 9.304, 13.03], [8.209, 5.682, 14.887], [5.273, 4.364, 18.378], [0.177, 3.683, 12.804], [9.978, 9.574, 16.156], [8.967, 4.504, 16.08], [3.92, 9.718, 18.0], [1.59, 4.319, 13.83], [8.716, 1.517, 14.415], [3.891, 5.566, 17.919], [5.608, 6.021, 14.988], [0.365, 4.481, 16.32], [0.848, 9.291, 18.795], [2.822, 6.196, 15.154], [9.132, 7.607, 13.217], [6.335, 0.809, 16.732]]}, "structure_after_r2SCAN": {"cell_angstrom": [10.5, 10.5, 29.0], "elements": "O Si O O Si O O O O O O O Si Si O O Si Si O O Si O O O O O O Si Si O Si Si O Si Si Si O Si O O O Si Si O O O O O Si Si O O Si Si O O O O O O Si O O O O Si O O O O Si O O O O Hf O O Hf O O O O O O O Hf O O O O O O Hf O O O O Hf O O O Hf Hf O O Hf Hf O O O O O O O O Hf O Hf O Hf Hf O Hf O Hf O Hf O Hf Hf O Hf O O Hf O Hf Hf O O Hf O Hf O Nd O O Ga O Ga Ga Ga Ga O O Ga O Nd O O O O O", "tags": "11101010001001110000010010011111101100010101111100010010000101001011001012222211221111222121212211221211112221111112122212222121211121212221121111111111111111111111", "positions_angstrom": [[3.606, 3.952, 10.634], [2.168, 8.207, 12.125], [10.399, 1.204, 9.913], [10.174, 3.996, 5.279], [5.637, 1.686, 13.221], [6.128, 1.006, 5.756], [4.903, 1.983, 9.518], [4.032, 7.667, 8.38], [0.287, 7.834, 7.594], [8.171, 8.088, 7.944], [5.401, 0.262, 12.469], [9.475, 1.37, 5.67], [5.433, 10.312, 6.651], [3.651, 3.074, 9.241], [9.568, 9.129, 9.92], [7.298, 6.047, 12.715], [9.619, 8.668, 8.344], [2.504, 10.096, 6.912], [2.319, 4.42, 5.657], [2.261, 8.677, 6.11], [0.765, 8.012, 6.05], [7.22, 7.123, 10.075], [1.303, 0.606, 6.539], [10.314, 9.224, 5.439], [9.772, 5.053, 12.632], [5.412, 8.695, 6.333], [7.575, 3.194, 5.58], [2.783, 5.559, 13.658], [4.851, 9.342, 11.897], [4.712, 2.015, 14.551], [6.505, 6.708, 11.443], [9.242, 0.199, 10.403], [10.386, 3.889, 9.729], [4.936, 7.294, 7.076], [4.749, 4.288, 11.692], [0.799, 2.546, 10.08], [6.409, 2.52, 7.883], [6.594, 1.3, 8.944], [6.242, 6.45, 7.523], [2.162, 2.379, 9.189], [8.523, 5.543, 8.502], [8.836, 6.094, 13.392], [10.264, 0.127, 6.323], [7.816, 0.943, 9.868], [1.189, 2.702, 11.612], [3.522, 8.927, 12.708], [5.614, 5.444, 10.964], [5.855, 8.054, 12.088], [9.132, 2.937, 5.987], [0.816, 5.0, 5.911], [6.099, 10.469, 8.134], [2.361, 8.049, 10.496], [6.217, 2.586, 6.258], [9.75, 4.507, 8.376], [2.114, 6.687, 12.728], [9.269, 3.171, 7.591], [0.504, 5.069, 7.509], [4.152, 6.164, 6.199], [0.719, 6.55, 5.346], [4.513, 9.459, 10.312], [3.755, 4.588, 6.43], [4.258, 5.085, 13.059], [2.544, 9.824, 8.504], [3.454, 4.271, 7.994], [0.969, 9.136, 12.553], [7.463, 6.754, 8.516], [5.541, 2.967, 12.207], [9.005, 0.084, 11.984], [3.888, 0.28, 6.51], [4.923, 3.544, 5.931], [3.35, 8.74, 9.412], [9.679, 10.195, 7.786], [2.245, 0.825, 19.727], [3.394, 2.36, 21.7], [0.668, 2.352, 21.895], [4.798, 7.601, 22.19], [3.426, 0.603, 23.651], [8.678, 0.604, 23.651], [0.69, 4.015, 18.387], [5.092, 2.349, 17.93], [0.662, 5.848, 21.899], [8.672, 4.103, 23.666], [9.86, 4.136, 20.078], [1.518, 5.913, 18.417], [6.219, 4.294, 16.464], [7.102, 1.732, 13.947], [10.045, 4.099, 22.19], [3.422, 4.1, 23.661], [0.988, 0.597, 23.71], [2.133, 2.499, 17.781], [3.386, 5.846, 21.703], [6.718, 6.218, 18.783], [8.636, 5.846, 21.705], [8.488, 5.738, 19.484], [8.645, 2.362, 21.705], [0.669, 9.347, 21.891], [8.372, 2.784, 15.849], [4.249, 7.582, 20.026], [2.136, 2.351, 23.282], [8.675, 7.599, 23.656], [9.363, 5.185, 17.775], [6.234, 7.606, 23.72], [5.356, 7.643, 17.994], [0.761, 0.593, 18.382], [2.156, 3.968, 19.833], [6.85, 8.95, 18.744], [4.798, 4.103, 22.19], [7.387, 2.354, 23.287], [5.915, 9.351, 21.898], [7.371, 3.76, 19.216], [9.534, 9.855, 17.746], [5.895, 7.602, 16.152], [9.358, 7.536, 19.918], [4.666, 4.14, 20.027], [10.451, 2.366, 14.107], [0.984, 7.6, 23.715], [6.292, 2.348, 15.949], [6.238, 0.603, 23.713], [10.05, 7.597, 22.187], [6.231, 4.103, 23.719], [8.656, 9.396, 19.482], [4.804, 0.604, 22.186], [3.423, 7.599, 23.658], [7.382, 5.852, 23.29], [5.919, 2.355, 21.897], [8.662, 2.339, 19.653], [5.912, 5.854, 21.904], [3.162, 9.422, 19.538], [3.393, 9.35, 21.702], [3.23, 5.737, 19.568], [1.966, 6.784, 16.648], [9.948, 0.542, 20.075], [2.135, 9.347, 23.282], [3.248, 7.715, 17.658], [8.645, 9.35, 21.703], [3.482, 2.405, 19.455], [0.981, 4.098, 23.716], [10.055, 0.599, 22.185], [7.385, 9.351, 23.284], [4.667, 0.693, 20.082], [1.059, 0.446, 16.329], [2.131, 5.847, 23.286], [9.355, 10.203, 14.67], [5.957, 0.386, 18.446], [0.618, 7.932, 15.901], [1.919, 2.386, 15.463], [7.488, 0.74, 19.672], [10.01, 2.314, 18.179], [9.749, 9.305, 13.047], [8.448, 5.563, 14.899], [5.827, 4.402, 18.382], [0.379, 3.666, 12.862], [10.341, 9.535, 16.108], [9.278, 4.402, 16.096], [4.479, 9.652, 18.032], [1.914, 4.222, 13.775], [8.906, 1.509, 14.542], [4.387, 5.556, 17.952], [5.923, 5.911, 14.922], [0.672, 4.256, 16.265], [1.395, 9.205, 18.804], [3.197, 6.092, 15.13], [9.19, 7.626, 13.315], [6.832, 0.685, 16.71]]}, "notes_on_the_results": {"known_limit": "Where our DFT code holds a lanthanide's 4f shell in the core, it uses pslibrary's PAW files with an added f projector. That projector was set by agreement with VASP, so a repeat in VASP isn't wholly independent. "}, "run_times": ["melt and quench of 2 cells with the learned potential PET-MAD, 64 runs (164 atoms): 2,640 to 5,559 s each on 4 vCPUs (AMD EPYC, Intel Xeon).", "r²SCAN relaxation in our DFT code, 128 runs (164 atoms): 117 to 1,167 s each on 16 vCPUs (AMD EPYC, Intel Xeon).", "HSE06 single point in our DFT code, 4 runs (164 atoms): 481 to 775 s each on 16 vCPUs (AMD EPYC, Intel Xeon)."]}